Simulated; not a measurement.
{"material": "amorphous SiO₂/largely crystalline HfO₂ with an oxide layer of 75% Sr and 25% Eu", "family": "dipole layers between amorphous silica and largely crystalline hafnia", "design": {"dopant": "Eu", "codopant": "Sr", "share": 75}, "added_cations_1e14_per_cm2": {"Eu": 1.81, "Sr": 5.44}, "method": "Learned potentials made this structure. NEP89 quenched the two films, and PET-MAD relaxed them, and then, with every mass set to 25 u, melted the middle of the stack at 5000 K, held it at 3200 K for 4.5 ps, cooled it to 1400 K in 9 ps and then to 100 K, and relaxed it. r²SCAN in VASP at 420 eV (PAW, Γ point, dipole correction) then relaxed it for up to 12 steps, towards 0.12 eV/Å. Atoms tagged 0 stayed where the potentials put them, and those tagged 2 moved as one body. A threshold shift is the vacuum step of a blank, which is the same stack with a layer of HfO₂, less this stack's. The learned potential is poor for open 4f shells, so it melted Y in place of Eu, and only the DFT relaxation tells the two apart. There Eu is trivalent, with its 4f electrons held in the core, so their levels are left out of the gap. Our DFT code has no PAW file of Eu, Gd or Yb with 4f in the core, so VASP calculated these cells. The undoped ones are our DFT code's.", "check_against_measurements": "This method missed its check: for six elements, differences between mean shifts were 0.32 V off, where 0.25 was allowed and predicting no change gives 0.44. That supports a large change's direction, and not its size. The other quantities are unchecked. No measured shift was compared for Eu. Measured with Sr alone, in other stacks: the most negative of five caps of unknown dose (Kirsch et al., Applied Physics Letters, 2008), whose shifts were 0.25 to 0.6 V in size (Sivasubramani et al., VLSI Symposium 2007).", "limits": "There is no silicon channel, gate metal or fixed charge, and the layer was put at the interface by hand. The potentials have no explicit long-range electrostatics. PET-MAD's energies favour large dipoles more than r²SCAN's do, so it probably exaggerates differences between layers. The slab's free faces can set its gap. The melt's height is fixed by an assumed volume for each oxide, which the added thickness mostly repeats.", "note": "This is one small glass. Its step scatters from glass to glass by 0.6 to 1.2 V, depending on the layer, so only the mean of many is a prediction. A state's shares are of its weight inside VASP's PAW spheres, and another division would give other shares.", "zero_of_the_shifts": "The blank only adds HfO₂ to HfO₂, which should shift nothing, yet its vacuum step lies 0.26 ± 0.05 V from that of the stack with no layer, for an unknown cause. So the zero of these shifts is unsure by about that much, and those from the blank were mostly more negative than the measured ones.", "threshold_shift_of_all_cells_V": {"mean": -1.008, "standard_error": 0.083, "cells": 128, "mean_from_the_stack_with_no_layer": -0.743}, "r2SCAN": {"vacuum_step_hafnia_less_silica_eV": -0.858, "slab_gap_eV": 4.132, "highest_filled_state_shares": {"O": 0.95, "Si": 0.0, "Hf": 0.05, "Eu": 0.0, "Sr": 0.0}, "lowest_empty_state_shares": {"O": 0.25, "Si": 0.02, "Hf": 0.52, "Eu": 0.03, "Sr": 0.18}, "threshold_shift_V": -0.432, "largest_force_left_eV_per_angstrom": 1.119, "dopants": {"Eu": {"effective_coordination_number": 5.14, "oxygen_bond_angstrom": 2.277, "share_of_its_oxygens_on_Si": 0.4, "share_of_its_oxygens_on_Hf": 0.6}, "Sr": {"effective_coordination_number": 4.71, "oxygen_bond_angstrom": 2.477, "share_of_its_oxygens_on_Si": 0.65, "share_of_its_oxygens_on_Hf": 0.39}}, "Si_O_Si_bridges": 43, "oxygens_on_one_Si": 11, "O_O_bonds": 0}, "structure_from_the_learned_potentials": {"cell_angstrom": [10.5, 10.5, 29.0], "elements": "O O O Si O Si Si Si Si O O O Si O O Si O O Si O Si O O Si O Si O Si O Si O O O O O Si O O Si O Si O O O O O O Si O O O O O O O Si O Si Si Si Si O Si O O O O O Si O O O O Hf O Hf Hf O O O O O O O O O Hf Hf O O O Hf O Hf O O O O Hf O Hf O O O Hf O Hf Hf O O O O Hf Hf Hf O Hf Hf O Hf O O O Hf Hf Hf O O O Hf O Hf O O O O O O O O Hf O O O Eu Sr Sr Sr Sr O O O O O O O Sr O Sr Eu O", "tags": "10100111100101111100001100001000111111010101001000010001111010110101010022122122122221112121112222212211211121221221111211112212122111212111122211111111111111111", "positions_angstrom": [[2.952, 5.276, 10.014], [8.64, 5.703, 7.516], [2.01, 9.71, 9.224], [5.654, 4.928, 6.706], [6.681, 10.021, 8.816], [5.363, 0.43, 8.738], [0.64, 5.17, 11.804], [3.447, 4.732, 11.45], [1.632, 4.826, 9.186], [6.353, 4.644, 8.153], [8.553, 8.902, 7.398], [4.328, 5.949, 12.018], [1.719, 0.686, 8.497], [8.08, 1.026, 11.98], [7.828, 6.164, 11.806], [8.948, 10.198, 11.561], [4.836, 1.029, 10.172], [10.398, 10.386, 12.164], [2.967, 1.622, 5.928], [2.766, 3.223, 5.617], [8.082, 9.222, 8.895], [2.188, 3.916, 7.986], [7.807, 7.805, 9.688], [4.354, 1.749, 11.596], [8.873, 7.211, 5.369], [7.969, 4.474, 8.363], [9.904, 9.843, 5.357], [2.728, 4.519, 6.57], [9.736, 4.427, 12.31], [0.227, 0.651, 5.898], [0.451, 7.987, 6.738], [4.494, 1.259, 5.434], [7.56, 2.251, 14.398], [9.042, 10.077, 9.908], [8.364, 4.43, 9.916], [3.272, 8.725, 8.908], [1.434, 1.694, 9.652], [2.208, 8.337, 16.303], [8.563, 2.838, 5.975], [2.983, 1.294, 12.286], [8.208, 5.837, 5.945], [7.3, 3.54, 12.132], [2.876, 1.287, 7.522], [3.713, 8.293, 13.004], [8.455, 3.114, 7.589], [5.592, 3.574, 5.841], [0.708, 6.72, 11.92], [9.53, 8.482, 6.184], [0.432, 0.506, 7.513], [6.58, 5.996, 5.898], [1.726, 0.815, 5.236], [3.657, 8.065, 10.361], [4.114, 5.325, 6.832], [0.811, 6.047, 8.525], [7.326, 1.817, 5.56], [7.489, 7.65, 11.277], [4.37, 9.702, 8.264], [4.408, 7.569, 11.771], [6.682, 6.033, 16.378], [1.43, 6.865, 7.273], [7.159, 2.067, 12.845], [1.761, 5.754, 6.122], [8.282, 4.646, 11.524], [0.619, 4.339, 10.343], [8.563, 4.352, 5.289], [4.274, 3.376, 11.337], [5.712, 1.647, 7.673], [6.961, 7.64, 16.356], [5.797, 2.002, 6.102], [8.295, 8.799, 12.084], [2.737, 7.598, 7.903], [9.898, 2.016, 5.594], [8.256, 3.032, 21.951], [9.73, 10.031, 23.336], [3.941, 6.592, 18.062], [9.731, 3.031, 23.336], [1.892, 8.281, 22.232], [4.296, 8.291, 19.894], [0.526, 4.779, 23.703], [3.005, 6.531, 21.948], [1.734, 3.082, 18.091], [5.726, 6.533, 21.754], [8.584, 1.282, 23.764], [3.333, 4.781, 23.762], [8.254, 6.534, 21.952], [4.469, 1.3, 19.59], [5.509, 3.084, 19.644], [2.821, 8.332, 18.313], [0.525, 8.282, 23.706], [6.431, 5.803, 18.01], [5.725, 10.032, 21.755], [5.532, 9.93, 19.542], [5.413, 5.602, 15.504], [0.07, 6.637, 19.622], [0.479, 3.03, 21.748], [5.774, 1.281, 23.711], [3.008, 3.032, 21.947], [8.585, 8.284, 23.764], [4.479, 3.03, 23.338], [5.597, 1.616, 12.687], [7.143, 1.283, 22.24], [3.332, 1.282, 23.761], [4.175, 9.852, 17.951], [1.66, 1.337, 20.098], [7.144, 4.782, 22.238], [9.547, 10.449, 17.816], [5.434, 6.616, 19.653], [0.31, 10.176, 19.635], [0.476, 10.03, 21.749], [3.553, 1.554, 16.169], [0.477, 6.532, 21.749], [8.586, 4.784, 23.763], [8.401, 8.526, 17.705], [7.141, 8.283, 22.241], [1.895, 4.78, 22.232], [9.61, 1.352, 19.966], [2.918, 4.833, 18.582], [3.109, 1.384, 18.061], [6.967, 4.675, 20.118], [4.476, 10.031, 23.339], [9.594, 8.498, 16.14], [6.878, 2.881, 18.071], [9.689, 4.742, 19.8], [8.174, 4.674, 18.433], [1.893, 1.282, 22.232], [9.73, 6.532, 23.335], [4.238, 3.338, 18.007], [5.774, 4.781, 23.708], [1.674, 4.706, 20.15], [4.477, 6.53, 23.338], [5.729, 3.031, 21.754], [8.16, 1.299, 18.575], [9.095, 6.508, 18.081], [6.826, 8.189, 19.931], [3.332, 8.281, 23.76], [1.574, 8.335, 20.004], [0.525, 1.282, 23.703], [6.898, 1.275, 20.141], [4.362, 4.841, 20.008], [9.615, 8.483, 19.466], [0.376, 3.017, 19.612], [3.004, 10.032, 21.948], [8.254, 10.032, 21.951], [5.773, 8.281, 23.713], [9.449, 3.035, 15.548], [4.471, 7.982, 15.325], [0.67, 2.071, 11.655], [5.612, 3.065, 15.913], [2.224, 2.676, 14.573], [1.403, 6.366, 18.161], [7.017, 10.133, 18.066], [7.917, 4.908, 16.231], [0.514, 4.284, 15.118], [9.393, 2.968, 17.884], [0.304, 1.381, 15.111], [2.066, 4.433, 12.394], [0.328, 6.464, 15.968], [1.646, 10.274, 18.083], [1.654, 8.928, 11.761], [0.588, 10.031, 16.151], [5.948, 7.956, 11.587]]}, "structure_after_r2SCAN": {"cell_angstrom": [10.5, 10.5, 29.0], "elements": "O O O Si O Si Si Si Si O O O Si O O Si O O Si O Si O O Si O Si O Si O Si O O O O O Si O O Si O Si O O O O O O Si O O O O O O O Si O Si Si Si Si O Si O O O O O Si O O O O Hf O Hf Hf O O O O O O O O O Hf Hf O O O Hf O Hf O O O O Hf O Hf O O O Hf O Hf Hf O O O O Hf Hf Hf O Hf Hf O Hf O O O Hf Hf Hf O O O Hf O Hf O O O O O O O O Hf O O O Eu Sr Sr Sr Sr O O O O O O O Sr O Sr Eu O", "tags": "10100111100101111100001100001000111111010101001000010001111010110101010022122122122221112121112222212211211121221221111211112212122111212111122211111111111111111", "positions_angstrom": [[3.061, 5.326, 9.857], [8.64, 5.703, 7.516], [2.11, 9.721, 9.173], [5.654, 4.928, 6.706], [6.681, 10.021, 8.816], [5.363, 0.409, 8.671], [0.791, 5.092, 12.244], [3.692, 4.748, 11.22], [1.637, 4.836, 9.238], [6.353, 4.644, 8.153], [8.553, 8.902, 7.398], [4.66, 5.941, 11.692], [1.719, 0.686, 8.497], [8.237, 1.025, 11.848], [7.883, 6.166, 11.789], [9.083, 10.16, 11.525], [4.79, 0.932, 10.097], [10.533, 10.301, 12.164], [2.967, 1.622, 5.928], [2.766, 3.223, 5.617], [8.082, 9.222, 8.895], [2.188, 3.916, 7.986], [7.792, 7.82, 9.709], [4.424, 1.756, 11.483], [8.873, 7.211, 5.369], [7.969, 4.474, 8.363], [9.904, 9.843, 5.357], [2.728, 4.519, 6.57], [9.674, 4.283, 12.316], [0.227, 0.651, 5.898], [0.451, 7.987, 6.738], [4.494, 1.259, 5.434], [7.725, 2.274, 14.172], [9.133, 10.016, 9.874], [8.446, 4.46, 9.877], [3.372, 8.752, 8.784], [1.439, 1.697, 9.642], [2.457, 8.739, 15.614], [8.563, 2.838, 5.975], [3.078, 1.403, 12.255], [8.208, 5.837, 5.945], [7.253, 3.534, 11.974], [2.876, 1.287, 7.522], [3.632, 8.191, 12.75], [8.455, 3.114, 7.589], [5.592, 3.574, 5.841], [0.715, 6.674, 12.255], [9.53, 8.482, 6.184], [0.432, 0.506, 7.513], [6.58, 5.996, 5.898], [1.726, 0.815, 5.236], [3.893, 8.099, 10.179], [4.114, 5.325, 6.832], [0.811, 6.047, 8.525], [7.326, 1.817, 5.56], [7.551, 7.669, 11.311], [4.419, 9.712, 8.056], [4.534, 7.56, 11.609], [6.838, 6.412, 15.664], [1.43, 6.865, 7.273], [7.248, 2.042, 12.651], [1.761, 5.754, 6.122], [8.31, 4.642, 11.468], [0.761, 4.468, 10.561], [8.563, 4.352, 5.289], [4.481, 3.359, 11.094], [5.712, 1.647, 7.673], [7.168, 8.013, 15.685], [5.797, 2.002, 6.102], [8.419, 8.789, 12.093], [2.737, 7.598, 7.903], [9.898, 2.016, 5.594], [8.456, 3.351, 21.188], [9.93, 10.35, 22.573], [4.129, 6.919, 17.375], [9.932, 3.35, 22.573], [2.092, 8.6, 21.47], [4.496, 8.619, 19.191], [0.726, 5.098, 22.94], [3.206, 6.85, 21.185], [1.921, 3.41, 17.26], [5.926, 6.852, 20.991], [8.784, 1.601, 23.001], [3.533, 5.1, 22.999], [8.454, 6.853, 21.189], [4.707, 1.602, 18.885], [5.721, 3.414, 18.916], [3.015, 8.644, 17.611], [0.725, 8.601, 22.943], [6.608, 6.132, 17.29], [5.925, 10.35, 20.992], [5.766, 10.23, 18.814], [5.571, 6.006, 14.796], [0.266, 6.962, 18.854], [0.679, 3.349, 20.985], [5.974, 1.6, 22.948], [3.208, 3.35, 21.184], [8.785, 8.602, 23.002], [4.679, 3.349, 22.575], [5.705, 1.537, 12.536], [7.343, 1.601, 21.477], [3.532, 1.601, 22.998], [4.41, 10.125, 17.24], [1.871, 1.69, 19.328], [7.344, 5.101, 21.475], [9.762, 10.79, 17.07], [5.62, 6.948, 18.929], [0.49, 10.505, 18.889], [0.676, 10.349, 20.986], [3.838, 1.734, 15.571], [0.677, 6.851, 20.986], [8.786, 5.103, 23.0], [8.637, 8.86, 16.975], [7.341, 8.602, 21.478], [2.095, 5.099, 21.47], [9.82, 1.699, 19.18], [3.131, 5.171, 17.869], [3.321, 1.65, 17.428], [7.176, 4.989, 19.377], [4.676, 10.35, 22.576], [9.861, 8.812, 15.444], [7.076, 3.233, 17.353], [9.903, 5.066, 19.046], [8.366, 5.028, 17.713], [2.094, 1.601, 21.469], [9.93, 6.851, 22.572], [4.409, 3.648, 17.312], [5.974, 5.1, 22.945], [1.876, 5.004, 19.389], [4.677, 6.849, 22.575], [5.929, 3.349, 20.991], [8.356, 1.639, 17.801], [9.242, 6.859, 17.402], [7.027, 8.508, 19.193], [3.532, 8.6, 22.997], [1.76, 8.64, 19.263], [0.725, 1.601, 22.94], [7.131, 1.605, 19.381], [4.573, 5.166, 19.278], [9.827, 8.828, 18.728], [0.573, 3.355, 18.834], [3.204, 10.351, 21.186], [8.454, 10.351, 21.189], [5.973, 8.6, 22.95], [9.558, 3.555, 14.792], [4.799, 8.73, 14.76], [0.731, 2.046, 11.682], [5.792, 3.46, 15.272], [2.478, 3.101, 14.32], [1.589, 6.677, 17.39], [7.242, 10.452, 17.342], [8.068, 5.276, 15.496], [0.726, 4.775, 14.059], [9.587, 3.339, 17.133], [0.465, 1.9, 14.426], [2.465, 4.497, 12.299], [0.801, 6.982, 14.993], [1.856, 10.585, 17.391], [1.621, 8.717, 11.477], [0.815, 10.43, 15.376], [6.048, 8.092, 11.714]]}, "run_times": ["melt and quench of 2 cells with the learned potential PET-MAD, 64 runs (161 atoms): 1,931 to 5,747 s each on 4 vCPUs (AMD EPYC, Intel Xeon).", "r²SCAN relaxation in VASP, 128 runs (161 atoms): 1,063 to 5,224 s each on 16 vCPUs (AMD EPYC, Intel Xeon).", "HSE06 single point in VASP, 4 runs (161 atoms): 1,303 to 2,457 s each on 16 vCPUs (AMD EPYC, Intel Xeon)."]}